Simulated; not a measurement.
{"formula": "BaSb2O6", "space_group": "P-31m", "property": "point defect", "of": {"defect": "K on Ba's site"}, "method": {"name": "DD-RSH-CAM supercell at one k-point, with the atoms held where r²SCAN left them after a search in PBEsol, and corrected for its size", "program": "VASP 6.6.1, with our DFT code for the band gap and the permittivities, and pydefect 0.10.1 for the correction", "known_error": "Four deep acceptors' levels were 0.4 to 1.2 eV deeper than measured."}, "notes": ["Charges from +3 to −1 were calculated, in a supercell of 72 atoms whose images lie 10.6 Å apart. There, at one mean-value k-point, away from Γ, VASP relaxed 15 defect structures with PBEsol, and then, with r²SCAN, the best at each charge that the defect held. A relaxation stops, often at its first step in the second functional, once it is predicted to gain under 4 meV more in the first or 8 meV in the second, and that gain is counted. One that runs out of steps may have up to 50 meV left. The size correction (after Kumagai and Oba) uses a static permittivity of 7.7 to 10.1 by axis.", "VASP then ran DD-RSH-CAM on four of the defect's structures and on the perfect cell, with the atoms held. Those are the states that were stable in r²SCAN or might become so, and the hybrid hasn't tested any other charge. The valence-band top is the perfect cell's highest level, moved by r²SCAN's step from its k-point to the true top, and the gap of 6.8 eV is DD-RSH-CAM's by our DFT code. These values leave out spin–orbit coupling, which hardly changes the ground state's gap. DD-RSH-CAM's share of exact exchange falls from 100% at short range to 31% at long range, which is the inverse of the crystal's electronic permittivity, and is half way between at 0.3 Å.", "This K has no valence electron left to give once the defect's charge is −1, so at +1 the further holes are on the host's atoms. Only the nearest neighbours are listed, so longer bonds may be left out.", "The remaining notes are on the crystal's structure and ground state.", "The gap in r²SCAN is typically 20 to 30% too narrow, by our tests."], "caution": "Some of these results are doubtful; see the notes after them.", "values": {"host_band_gap_eV": 6.8, "stable_charges": [1, 0, -1], "transition_levels": [{"charges": "+1/0", "above_valence_band_eV": 1.91, "below_conduction_band_eV": 4.89}, {"charges": "0/-1", "above_valence_band_eV": 2.39, "below_conduction_band_eV": 4.41}]}, "structure": {"cell": {"a": 5.323, "c": 5.808}, "sites": [["Ba", "1a", 0, 0, 0], ["Sb", "2d", "1/3", "2/3", 0.5], ["O", "6k", 0.3851, 0, 0.6928]], "relaxed_in": "r²SCAN", "starting_structure": "a measured one from the Crystallography Open Database"}, "ground_state": {"method": "r²SCAN", "program": "our DFT code", "energy_above_hull_meV_per_atom": 0, "magnetic_order": "none"}, "notes_on_the_results": {"notes": ["As the Fermi level rises through the gap, the defect's charge goes from +1 to 0, then −1. (+1/0) lies 1.91 eV above the valence-band top and 4.89 eV below the conduction-band bottom. (0/−1) lies 2.39 eV above the valence-band top and 4.41 eV below the conduction-band bottom.", "Counting from the valence-band top, the study from r²SCAN's energies, in HSE06's gap of 4.8 eV, has (+1/0) unsettled at 0.12 eV; (0/−1) at 1.27 eV. That puts (0/−1) 3.55 eV below HSE06's conduction-band bottom. That study's energy at a charge of 0 isn't plain r²SCAN's, whose self-interaction tends to spread a carrier. The trapped hole's energy is taken from its orbital, as calculated in the same structure without that carrier.", "At a charge of −1, it has 6 O at 2.74 Å, where Ba had 6 O at 2.72 Å. At a charge of 0, with one unpaired electron and 87% of the atoms' spin on one O, it has 6 O at 2.63 to 2.80 Å, where Ba had 6 O at 2.72 Å. At a charge of +1, it has 6 O at 2.62 to 2.78 Å, where Ba had 6 O at 2.72 Å, and one O atom has moved 1.3 Å off its site, and two O have formed a bond of 1.54 Å.", "At a charge of +1, DD-RSH-CAM leaves a force of 1.8 eV/Å, net of any in the perfect cell, on an atom, so that state might gain up to some tenths of an eV by relaxing. With self-interaction taken out, the study in r²SCAN traps a hole 1.27 eV from the valence-band top, at a charge of 0. Methods can differ by half an eV or more on such a carrier, even on one structure.", "In the study in r²SCAN, the last hole at a charge of +1 is bound hardly more deeply, if at all, than one that traps itself in the perfect crystal, which gains 1.00 eV with its self-interaction avoided. So it may belong or pass to the host, and that charge may not be stable. In our tests on nine oxides of Zn, Cd or main-group metals, DD-RSH-CAM's gap was always wider than the measured one, by 0.7 eV on average. So this gap may be too wide, and levels may lie nearer one edge or both than is given.", "The remaining notes are on the crystal's structure and ground state.", "Learned potentials relaxed some other structures of this formula and put them higher, and DFT didn't calculate them, so one may still be lower."]}, "run_times": {"this_property": ["Our DFT code, r²SCAN DFPT permittivity and Born charges with their ground state (9 atoms, 81 k-points, further k-points of its own for the field's response): 17 s on 4 vCPUs (AMD EPYC).", "Our DFT code, RPA@r²SCAN dielectric matrix at one q-point with its ground state (9 atoms, 3 k-points, 1,279 empty bands, 150 eV screening cutoff): 12 s on 16 vCPUs (AMD EPYC).", "Our DFT code, DD-RSH-CAM single point (9 atoms, 4×4×4 k-mesh): 19 s on 16 vCPUs (AMD EPYC).", "Our DFT code, DD-RSH-CAM's screened stand-in single point with band energies (9 atoms, 4×4×4 k-mesh, bands at 2 k-points): 26 s on 16 vCPUs (AMD EPYC).", "Our DFT code, r²SCAN single point (9 atoms, 81 k-points): 6 s on 4 vCPUs (AMD EPYC).", "Our DFT code, HSE06 single point with band energies (9 atoms, 4×4×4 k-mesh, bands at 2 k-points): 26 s on 16 vCPUs (AMD EPYC).", "Our DFT code, r²SCAN single point with band energies (9 atoms, 180 k-points, bands at 4 k-points): 10 s on 4 vCPUs (AMD EPYC).", "Our DFT code, r²SCAN DFPT Γ-point phonons, permittivity and Born charges with their ground state (9 atoms, 81 k-points, further k-points of its own for the field's response): 18 s on 16 vCPUs (AMD EPYC).", "pydefect, finite-size charge corrections, 21 runs: 2 to 4 s each on 4 vCPUs (AMD EPYC), summing to 66 s.", "Its runs, timed or not, include those on the perfect crystal, and the semilocal search for the defect's structures."]}}